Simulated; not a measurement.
{"formula": "Cu2NiGeO4", "space_group": "P2/m", "property": "magnetic ordering temperature, exchange couplings and magnons", "method": {"name": "r²SCAN+U (U = 2.4 eV on Ni) fit to collinear orders' energies, with a classical Monte Carlo", "program": "The DFT code and UppASD 6.0.2", "known_error": "On oxides and fluorides with a U it was mostly too low, and came within a quarter of the measured ordering temperature for 7 of 9 in our first test but only 1 of 11 in a second, where it gave 0.1 to 2 times the measured one, and it was far too high for a ferromagnetic iodide."}, "notes": ["The couplings are from the energies of collinear orders, with the relaxed crystal held. 20 runs were made, in cells of up to 32 atoms. The k-meshes have 30 to 60 points.", "The magnons are from linear spin-wave theory without anisotropy.", "The Curie–Weiss temperature is much rougher than an ordering temperature, and can have the wrong sign where couplings compete.", "A coupling's neighbours are the number of such pairs that an atom of its first site has, on average.", "With the same couplings, quantum spins S would have mean-field and Curie–Weiss temperatures (S + 1)/S times as large as these classical ones.", "With a U the couplings and magnons may still be too strong. Classical spins order too low, which can hide that in the temperature.", "The remaining notes are on the crystal's structure and ground state.", "r²SCAN binds monovalent Cu in oxides too weakly against divalent Cu and the metal, by about 0.1 eV for each Cu atom in our test against measurement. So it makes Cu₂O unstable against CuO and Cu, though the real one is stable.", "In our tests on oxides of divalent Mn or Ni, the gap in r²SCAN with a U was mostly too narrow, by up to 1.8 eV.", "r²SCAN+U can choose the wrong magnetic order, or give one to a crystal that really has none."], "structure": {"cell": {"a": 5.168, "b": 2.938, "c": 5.985, "beta": 108.31}, "sites": [["Cu", "1a", 0, 0, 0], ["Cu", "1e", 0.5, 0.5, 0], ["Ni", "1f", 0, 0.5, 0.5], ["Ge", "1g", 0.5, 0, 0.5], ["O", "2m", 0.1328, 0, 0.3251], ["O", "2n", 0.4137, 0.5, 0.6767]], "relaxed_in": "r²SCAN+U (U = 2.4 eV on Ni)", "starting_structure": "a guess, made by putting other elements into another crystal's structure, and relaxing or resizing it with learned potentials"}, "values": {"neel_temperature_K": 22, "mean_field_temperature_K": 38, "curie_weiss_temperature_K": -1.8, "model_keeps_the_order": true, "magnon_bandwidth_meV": 17, "fastest_magnon_speed_km_per_s": 4.0, "slowest_magnon_speed_km_per_s": 0.82, "mean_spins_with_what_they_induce_μB": {"Ni": 2.0}, "chief_couplings": [{"pair": "Ni–Ni", "distance_Å": 2.94, "neighbours": 2, "spins": "parallel", "J_meV": 2.87}, {"pair": "Ni–Ni", "distance_Å": 5.17, "neighbours": 2, "spins": "opposed", "J_meV": 0.1}, {"pair": "Ni–Ni", "distance_Å": 5.88, "neighbours": 2, "spins": "parallel", "J_meV": -0.55}, {"pair": "Ni–Ni", "distance_Å": 5.94, "neighbours": 4, "spins": "opposed", "J_meV": -1.3}, {"pair": "Ni–Ni", "distance_Å": 5.99, "neighbours": 2, "spins": "opposed", "J_meV": -0.13}, {"pair": "Ni–Ni", "distance_Å": 6.56, "neighbours": 2, "spins": "parallel", "J_meV": 0.02}, {"pair": "Ni–Ni", "distance_Å": 6.67, "neighbours": 4, "spins": "opposed", "J_meV": 0.03}]}, "ground_state": {"method": "r²SCAN+U", "program": "dft", "energy_above_hull_meV_per_atom": 6, "magnetic_order": "antiferromagnetic"}, "notes_on_the_results": {"notes": ["They are fitted to E = −Σ J e·e over pairs of unit vectors, so a positive J favours parallel spins. There are 7 couplings, out to 6.7 Å, which take in those of longer bonds. The fit misses the energies by 0.01 meV per spin, where those energies span 11 meV per spin.", "All of one atom's couplings add up to: Ni +9.80 meV. In such a sum each counts as positive where it favours this order. In the model, parallel spins lie 5.1 meV per spin above this order, with the structure held.", "In the model this order is stable against every small turn, so no spiral, canting or other order lies lower."]}, "run_times": {"this_property": ["r²SCAN+U single point, 14 runs (16 atoms, spin-polarised): from 18 s (60 k-points) to 26 s (56 k-points) on 4 vCPUs (AMD EPYC), summing to 4.9 min.", "r²SCAN+U single point, 6 runs (32 atoms, spin-polarised): from 12 s (30 k-points) to 19 s (36 k-points) on 16 vCPUs (AMD EPYC), summing to 96 s.", "UppASD, classical Heisenberg Monte Carlo temperature scan with the model's ground state and spin waves (2 spins and 18 couplings per cell, supercells of some thousands of spins): 21 s on 16 vCPUs (AMD EPYC).", "Together these used 51 vCPU-minutes."]}}